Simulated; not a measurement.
{"step": "Al(iPr-amd)Cl* → AlCl* + iPr-amd*", "abbreviations": {"iPr-amd": "N,N'-diisopropylacetamidinate, C8H17N2"}, "face": "θ-CuAl₂(001)", "about": "Part of a network of reactions for the thermal atomic layer deposition of CuAl2 on itself. The slab was cut from the crystal at rev-vdW-DF2's lattice (a = 6.044, c = 4.870 Å), and is 7.1 Å thick, with its lowest 55% of atoms held and Al outermost. In rev-vdW-DF2 it had the lowest surface energy of 29 endings of 9 low-index faces that aren't polar, each in its smallest cell, at chemical potentials midway between those of the film's equilibria with its two neighbouring solids. In rev-vdW-DF2's tests of this slab with Cl, CO and an adatom, a finer k-mesh than the energies' moved an energy of adsorption by up to 0.07 eV (5.8%), a wider cell (where the site was the same) by 0.02 eV (1.8%), and more held layers by 0.10 eV (8.0%), where the percentages are of those energies' mean size. The film is taken to be this form of the crystal, though it may grow in another, or be amorphous.", "method": "Plane-wave PAW DFT in our DFT code. rev-vdW-DF2 made the structures and vibrations, from starts that learned potentials proposed, and r²SCAN+rVV10, optB88-vdW and RPBE are single points on those structures. optB88-vdW is close kin to rev-vdW-DF2, so their agreement shows little, and RPBE has no dispersion, so it binds large fragments too weakly. A star marks what is adsorbed. Each fragment is alone in its cell on a clean face, where a film that grows is crowded and rough. Energies are electronic, with no zero-point energy unless they say so. The slab is Al80Cu30, with its lowest 60 atoms held, in a cell of 1.83 nm² by 25 Å, with a dipole correction. Its k-mesh is 2×2 shifted for structures and 3×3 for energies, which are extrapolated from a Gaussian smearing of 0.2 eV. Each energy had a search for lower electronic states. rev-vdW-DF2's also tested for a magnet, and the other methods have spin only where it found one. Wavenumbers are with the slab held still, so by the reduced mass the stretch of a bond to one of its atoms is too low, by up to about half where that atom is much the lighter. Reactants and products are each at their lowest found, and apart, from runs that aren't among those timed here. Atoms count as bonded within 1.22 times the sum of their covalent radii plus 0.1 Å, and hollows of different stacking aren't told apart.", "search": "The learned potential PET-MAD began 32 scans, and refined the lowest, which it also tried at 24 other places. Another learned potential climbed from 32 copies of the lowest tops. DFT tried 2 of the lowest paths, and a lower one may exist. Moves between sites and conformers are taken to be faster than the step. One calculator jumped between all these structures, which is the likely cause of any warning on its trajectory's energy.", "known_errors": ["Against 15 barriers of small molecules on Ru, Rh, Ir and NiAl, derived from measurements (three are those of functionals that match molecular beams, one of them RPBE), the mean absolute error was 0.41 eV (46% of the mean size) in rev-vdW-DF2, 0.50 (55%) in r²SCAN+rVV10, 0.35 (39%) in optB88-vdW and 0.16 (18%) in RPBE. On average rev-vdW-DF2 put the 7 from the gas 0.56 eV (77%) too low, the 5 splittings on the surface 0.29 eV (31%) too low and the 3 recombinations 0.28 eV (22%) too high. In rev-vdW-DF2, 29 differences between them of over 0.2 eV (0.87 on average) were 58% off, and 86% had the right sign. So rev-vdW-DF2 missed our pass mark (0.2 eV and 25%, with differences under 50% off and 85% right in sign). RPBE met it. Trends between faces are barely tested. No measured case had a halogen, a precursor or a large ligand, or was on Mo or a silicide.", "In all 26 whole reactions that were checked against tabulated enthalpies (of metal halides, carbonyls and RuO₄), all four methods put the way from the gaseous precursor to the film too far uphill, by a mean 1.6 to 1.9 eV a molecule (47% to 57% of the mean size). Their spread doesn't show this error, and how it's shared among the steps is unknown.", "A random 162 steps were searched again on PET-MAD alone, about three times as hard and from another seed. In rev-vdW-DF2 its top was over 0.1 eV lower (about 14% of a typical barrier) in 24, and that much higher in 11. Only 10 of the lower ones were converged saddles that lead to the products, and those were at most 0.5 eV lower.", "As a test of the program alone, VASP made r²SCAN+rVV10 single points on the same structures for 1099 steps of smaller fragments without spin. Its barriers differed from our DFT code's by a mean 0.004 eV (0.6% of their mean size), and by at most 0.03."], "outcome": "The top is a saddle that was converged on DFT's forces, with a negative curvature along its mode. DFT relaxations from its two sides gave the structures before and after it. Those could stop at 0.05 eV/Å, so either may be a shelf and no true minimum.", "top_above_the_reactants_eV": {"rev-vdW-DF2": 0.83, "r²SCAN+rVV10": 0.92, "optB88-vdW": 0.88, "RPBE": 0.55, "range": "0.37 eV, 47% of their mean size (0.09 eV without RPBE)"}, "reaction_energy_eV": {"rev-vdW-DF2": 0.31, "r²SCAN+rVV10": 0.33, "optB88-vdW": 0.41, "RPBE": -0.14, "range": "0.55 eV, 185% of their mean size (0.10 eV without RPBE)", "signs": "differ, but only by RPBE's"}, "rates": {"about": "By transition-state theory, at kT/h over the highest in free energy of the top and the two sides, with no tunnelling, diffusion or count of equivalent paths. Where two fragments meet, a constant is per site, and is to be multiplied by both coverages. The adsorbate's atoms vibrate harmonically on a rigid slab, with imaginary modes and those under 50 cm⁻¹ raised to that, which understates the entropy of what is loosely bound.", "°C": [200, 300, 400], "forward": {"rev-vdW-DF2_zero_point_change_to_the_top_eV": 0.02, "rev-vdW-DF2_prefactor_over_the_top_at_300_°C_per_s": "4.0e+13", "log10_rate_constant_per_s": {"rev-vdW-DF2": [4.5, 6.1, 7.3], "r²SCAN+rVV10": [3.5, 5.3, 6.6], "optB88-vdW": [4.0, 5.7, 6.9], "RPBE": [7.4, 8.5, 9.3], "range": [3.9, 3.2, 2.7], "range_without_RPBE": [1.0, 0.8, 0.7]}}, "backward": {"rev-vdW-DF2_zero_point_change_to_the_top_eV": 0.0, "rev-vdW-DF2_prefactor_over_the_top_at_300_°C_per_s": "1.0e+12", "log10_rate_constant_per_s": {"rev-vdW-DF2": [6.5, 7.5, 8.2], "r²SCAN+rVV10": [5.7, 6.8, 7.6], "optB88-vdW": [7.1, 8.0, 8.6], "RPBE": [4.6, 5.9, 6.8], "range": [2.5, 2.1, 1.8], "range_without_RPBE": [1.4, 1.2, 1.0]}}}, "in_rev-vdW-DF2": {"apart": {"Al(iPr-amd)Cl*": "Al to 2 Al; C to 1 Al; N to 1 Al (×2)", "AlCl*": "Al to 4 Al and 1 Cu; Cl to 1 Al", "iPr-amd*": "N to 1 Al (×2)"}, "along_the_path": {"before": {"eV_against_the_top_on_the_structures_mesh": -0.09, "parting_Al1–N7_Å": 2.1, "bonded": "Al to 2 Al; N to 1 Al (×2)"}, "top": {"eV_against_the_top_on_the_structures_mesh": 0.0, "parting_Al1–N7_Å": 2.65, "bonded": "Al to 2 Al; N to 1 Al (×2)"}, "after": {"eV_against_the_top_on_the_structures_mesh": -0.19, "parting_Al1–N7_Å": 4.24, "bonded": "Al to 3 Al; N to 1 Al (×2)"}}, "at_the_top": {"bonds_to_the_slab_Å": {"Al1–Al(s)": [2.58, 2.62], "N7–Al(s)": [2.04], "N18–Al(s)": [2.01]}, "own_bonds_Å": {"C2–C6": 1.52, "C6–N7": 1.37, "N7–C8": 1.51, "C8–C10": 1.53, "C8–C14": 1.52, "C6–N18": 1.34, "N18–C19": 1.51, "C19–C21": 1.53, "C19–C25": 1.53, "Al1–Cl29": 2.19}, "bader_charge_e": -1.15, "bader_charges_e": {"Al1": 0.71, "C2": 0.01, "C6": 0.94, "N7": -1.34, "C8": 0.31, "C10": 0.0, "C14": 0.02, "N18": -1.34, "C19": 0.32, "C21": 0.01, "C25": 0.01, "Cl29": -0.83}, "work_function_eV": {"clean": 4.06, "with_it": 3.65}, "largest_move_of_a_slab_atom_Å": 0.64, "wavenumbers_cm-1": "86i 43 51 57 67 83 96 122 126 142 150 167 173 176 199 210 224 246 257 266 291 299 355 384 405 444 450 469 488 517 565 615 785 806 868 899 900 903 925 925 988 998 1001 1092 1099 1114 1116 1153 1161 1290 1294 1308 1338 1343 1347 1360 1362 1371 1375 1389 1402 1416 1418 1420 1427 1432 1436 1443 1462 1481 2904 2916 2924 2925 2949 2975 2976 2982 2984 3005 3007 3010 3012 3019 3023 3056 3086", "structure_Å": "Al1 0.00 0.00 2.11; C2 -3.49 -0.88 4.38; H3 -4.40 -0.29 4.51; H4 -3.77 -1.93 4.48; H5 -2.80 -0.64 5.21; C6 -2.84 -0.61 3.04; N7 -2.09 -1.60 2.45; C8 -1.80 -2.77 3.36; H9 -1.83 -2.39 4.38; C10 -2.83 -3.89 3.20; H11 -3.87 -3.52 3.22; H12 -2.69 -4.41 2.24; H13 -2.71 -4.64 4.00; C14 -0.39 -3.35 3.23; H15 -0.25 -3.92 2.29; H16 0.39 -2.58 3.28; H17 -0.24 -4.06 4.05; N18 -3.00 0.59 2.47; C19 -3.51 1.67 3.38; H20 -3.29 1.34 4.41; C21 -5.02 1.89 3.25; H22 -5.37 2.60 4.00; H23 -5.26 2.30 2.26; H24 -5.59 0.95 3.35; C25 -2.74 2.99 3.24; H26 -2.98 3.62 4.11; H27 -3.03 3.55 2.34; H28 -1.66 2.82 3.22; Cl29 0.12 0.27 4.27; Al(s) 0.05 1.85 0.26; Al(s) 0.83 -1.50 0.18; Al(s) -2.25 -1.89 0.44; Al(s) -2.86 1.00 0.50"}}, "notes": ["Whatever has over nine atoms other than H is in a wider cell than the rest. Each energy is taken against its own cell's clean slab."], "run_times": ["a search for a fragment's poses with the learned potential PET-MAD (139 atoms): 1,082 s on 16 vCPUs (Intel Xeon).", "a search for a step's saddles with the learned potential PET-MAD (139 atoms): 1,451 s on 16 vCPUs (AMD EPYC).", "rev-vdW-DF2 search for a saddle and its ends in our DFT code, with the learned potential PET-MAD choosing the steps, 2 runs (139 atoms): 672 to 785 s each on 16 vCPUs (AMD EPYC, Intel Xeon).", "rev-vdW-DF2 relaxation of a slab in our DFT code (110 atoms): 31 s on 16 vCPUs (AMD EPYC).", "rev-vdW-DF2 single point on a slab in our DFT code, with a search for lower electronic states, 3 runs (110 to 139 atoms): 31 to 965 s each on 16 vCPUs (AMD EPYC, Intel Xeon).", "r²SCAN+rVV10 single point on a slab in our DFT code, with a search for lower electronic states, 2 runs (110 to 139 atoms): 165 to 236 s each on 16 vCPUs (AMD EPYC).", "optB88-vdW single point on a slab in our DFT code, with a search for lower electronic states, 2 runs (110 to 139 atoms): 66 to 405 s each on 16 vCPUs (AMD EPYC, Intel Xeon).", "RPBE single point on a slab in our DFT code, with a search for lower electronic states, 2 runs (110 to 139 atoms): 41 to 49 s each on 16 vCPUs (AMD EPYC).", "searches for saddles and their ends with a learned potential, and not DFT (139 atoms): 36 s on one shared H100.", "rev-vdW-DF2 force constants of an adsorbate by finite differences in our DFT code, 5 runs (139 atoms): 718 to 1,981 s each on 16 vCPUs (AMD EPYC, Intel Xeon)."]}